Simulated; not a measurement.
{"material": "amorphous Si₁O₁.₇₁N₀.₁₉ on Ge", "family": "amorphous insulators on silicon, germanium and other cubic channels", "design": {"channel": "Ge", "host": "Si", "guest": null, "share": 0.4, "nitrogen": 0.1}, "what": "one periodic stack of amorphous Si₁O₁.₇₁N₀.₁₉ and Ge(001), with two interfaces", "formula": "Ge88N12O98Si50", "method": "A stack is periodic, with two abrupt interfaces on Ge(001), and has no native oxide, interlayer, hydrogen or fixed charge. The insulator has just enough extra anions to take the electrons of the faces' cut bonds. The insulator was melted and quenched between the faces by the learned potential PET-MAD, with every mass set to 25 u, under restraints that keep the channel whole, its back bonds free of anions, the anions apart and the film unpolarised. Then r²SCAN relaxed it for up to about eight steps at one k-point, with the channel's inner planes held, and lined up the two sides by the potentials at their atoms. The insulator's edges are medians over 6 cells of the glass alone, which PET-MAD quenched and r²SCAN relaxed. They are from PBE0 with 1/ε∞ of exact exchange, in one snapshot of PET-MAD's zero-point and 300 K vibrations. The channel's edges are HSE06's at r²SCAN's lattice, with the valence edge raised as spin–orbit coupling raises r²SCAN's. The code is our DFT code, but for the channel's lattice and spin–orbit shift and the glass's ε∞, which are VASP's.", "check_against_measurements": {"summary": "This method failed its check, against internal photoemission from one group on 12 channels and photoemission from seven groups on silicon. Between channels, a change in the insulator's conduction edge over the channel's valence edge was 0.68 eV off (root mean square), where 0.5 was allowed and predicting no change gives 0.70. A change of insulator was 0.69 eV off for electrons, against 0.64, and 0.87 for holes, against 0.92. Without silica, both were about twice as far off as predicting no change. Against internal photoemission, the conduction edges of insulators other than silica lay 0.5 eV too low on silicon, on average, and 0.5 eV too high on germanium. Barriers for holes were 0.7 eV too high on average, and Al₂O₃'s and HfO₂'s on silicon 0.9 to 2.3 eV too high. Nine of the alloy channels weren't compared, SiGe among them. The channel's gap, which the barrier for electrons subtracts, is unchecked, as are the density, the permittivity and the bonds.", "properties": {}}, "caveats": ["The potential feels no long-range field, and it sets where the ions near the interface end up, and so the interface's dipole. Melting eight pairs again in r²SCAN moved their mean barriers by up to 0.7 eV, and the standard errors leave that out.", "A stack has a gap if r²SCAN gives it over 0.3 eV at its one k-point. The others are averaged in, and the mean is unsound if they are the majority.", "By our own rule, a cell is partly crystallised if its cations' strongest Bragg peak is over half a perfect crystal's. Glassy ones have 0.15 to 0.4 of it, and some lie between.", "The hybrid's gaps of these glasses can miss those of real films by about 2 eV either way. Silica's is 9.9 eV against a measured 8.9 (Afanas'ev and Stesmans, 2000)."], "this_stack": {"electron_barrier_ev": 4.674, "hole_barrier_ev": 3.254, "r2scan_gap_at_one_k_point_ev": 0.494}, "mean_of_all_stacks": {"electron_barrier_ev": null, "hole_barrier_ev": null, "percent_with_a_gap": 40.0}, "partly_crystallised": false, "strongest_bragg_peak_of_the_cations": 0.157, "mean_atom_of_the_channel_faces": {"bonds_to_insulator_anions": 1.875, "bonds_to_insulator_cations": 0.125, "bonds_along_the_face": 0.0, "share_with_under_four_bonds": 0.125}, "largest_force_left_ev_angstrom": 0.175, "quench_ps": 13.8, "structure_from_learned_potential": {"lattice_angstrom": [[11.361, 0.0, 0.0], [0.0, 11.361, 0.0], [0.0, 0.0, 33.65]], "sites_fractional": [["Ge", 0.9942, 0.9756, 0.4261], ["Ge", 0.3024, 0.3021, 0.4262], ["Ge", 0.9949, 0.4822, 0.4184], ["Ge", 0.2671, 0.773, 0.4182], ["Ge", 0.4995, 0.9963, 0.4103], ["Ge", 0.792, 0.2563, 0.4353], ["Ge", 0.5127, 0.49, 0.4244], ["Ge", 0.7829, 0.7958, 0.4173], ["Ge", 0.1408, 0.3714, 0.3804], ["Ge", 0.3742, 0.1421, 0.3792], ["Ge", 0.1243, 0.877, 0.3772], ["Ge", 0.3837, 0.6204, 0.3823], ["Ge", 0.6424, 0.365, 0.3847], ["Ge", 0.8728, 0.1118, 0.3847], ["Ge", 0.6287, 0.8674, 0.3742], ["Ge", 0.8754, 0.6298, 0.3812], ["Ge", 0.0018, 0.2454, 0.341], ["Ge", 0.2519, 0.0078, 0.3381], ["Ge", 1.0, 0.7483, 0.3374], ["Ge", 0.2537, 0.503, 0.3383], ["Ge", 0.5076, 0.2557, 0.3385], ["Ge", 0.7508, 0.0014, 0.337], ["Ge", 0.496, 0.745, 0.3365], ["Ge", 0.7527, 0.4993, 0.3396], ["Ge", 0.125, 0.125, 0.2954], ["Ge", 0.375, 0.375, 0.2954], ["Ge", 0.125, 0.625, 0.2954], ["Ge", 0.375, 0.875, 0.2954], ["Ge", 0.625, 0.125, 0.2954], ["Ge", 0.875, 0.375, 0.2954], ["Ge", 0.625, 0.625, 0.2954], ["Ge", 0.875, 0.875, 0.2954], ["Ge", 0.0, 0.0, 0.2532], ["Ge", 0.25, 0.25, 0.2532], ["Ge", 0.0, 0.5, 0.2532], ["Ge", 0.25, 0.75, 0.2532], ["Ge", 0.5, 0.0, 0.2532], ["Ge", 0.75, 0.25, 0.2532], ["Ge", 0.5, 0.5, 0.2532], ["Ge", 0.75, 0.75, 0.2532], ["Ge", 0.125, 0.375, 0.211], ["Ge", 0.375, 0.125, 0.211], ["Ge", 0.125, 0.875, 0.211], ["Ge", 0.375, 0.625, 0.211], ["Ge", 0.625, 0.375, 0.211], ["Ge", 0.875, 0.125, 0.211], ["Ge", 0.625, 0.875, 0.211], ["Ge", 0.875, 0.625, 0.211], ["Ge", 0.0, 0.25, 0.1688], ["Ge", 0.25, 0.0, 0.1688], ["Ge", 0.0, 0.75, 0.1688], ["Ge", 0.25, 0.5, 0.1688], ["Ge", 0.5, 0.25, 0.1688], ["Ge", 0.75, 0.0, 0.1688], ["Ge", 0.5, 0.75, 0.1688], ["Ge", 0.75, 0.5, 0.1688], ["Ge", 0.125, 0.125, 0.1266], ["Ge", 0.375, 0.375, 0.1266], ["Ge", 0.125, 0.625, 0.1266], ["Ge", 0.375, 0.875, 0.1266], ["Ge", 0.625, 0.125, 0.1266], ["Ge", 0.875, 0.375, 0.1266], ["Ge", 0.625, 0.625, 0.1266], ["Ge", 0.875, 0.875, 0.1266], ["Ge", 0.9981, 0.9999, 0.0857], ["Ge", 0.2521, 0.2518, 0.084], ["Ge", 0.0055, 0.4972, 0.0809], ["Ge", 0.2515, 0.7449, 0.0822], ["Ge", 0.4991, 0.9993, 0.0853], ["Ge", 0.7519, 0.2529, 0.0831], ["Ge", 0.4919, 0.5063, 0.0833], ["Ge", 0.7513, 0.7487, 0.085], ["Ge", 0.1381, 0.3713, 0.0374], ["Ge", 0.3784, 0.1282, 0.043], ["Ge", 0.119, 0.8738, 0.0438], ["Ge", 0.3681, 0.6213, 0.0356], ["Ge", 0.622, 0.3835, 0.0443], ["Ge", 0.8768, 0.1206, 0.0427], ["Ge", 0.6231, 0.8735, 0.0457], ["Ge", 0.8701, 0.6228, 0.0405], ["Ge", 0.0051, 0.2406, 1.0], ["Ge", 0.2273, 0.0211, 0.0076], ["Ge", 0.9587, 0.7871, 0.002], ["Ge", 0.2506, 0.4934, 0.9858], ["Ge", 0.5251, 0.2382, 0.0033], ["Ge", 0.7333, 0.0077, 0.0031], ["Ge", 0.5165, 0.7418, 0.0007], ["Ge", 0.7177, 0.5242, 0.9998], ["O", 0.8393, 0.1283, 0.761], ["O", 0.8792, 0.3265, 0.5592], ["N", 0.9804, 0.7, 0.5092], ["O", 0.9112, 0.1037, 0.5467], ["Si", 0.8117, 0.0798, 0.8055], ["Si", 0.8802, 0.7655, 0.8999], ["O", 0.1368, 0.9959, 0.9186], ["N", 0.3003, 0.4893, 0.7636], ["Si", 0.8179, 0.176, 0.8833], ["O", 0.2435, 0.2401, 0.4694], ["O", 0.8155, 0.2365, 0.4871], ["O", 0.1192, 0.5785, 0.9735], ["O", 0.9663, 0.7058, 0.9357], ["O", 0.7542, 0.4839, 0.9509], ["O", 0.7629, 0.0059, 0.6997], ["Si", 0.3485, 0.3635, 0.6647], ["O", 0.5304, 0.6945, 0.8805], ["O", 0.489, 0.1312, 0.6822], ["Si", 0.3084, 0.1743, 0.8771], ["O", 0.3639, 0.8849, 0.5103], ["O", 0.8683, 0.9013, 0.9891], ["O", 0.1876, 0.7478, 0.4641], ["Si", 0.7934, 0.2693, 0.645], ["Si", 0.0509, 0.5847, 0.9308], ["O", 0.9616, 0.892, 0.686], ["Si", 0.8321, 0.3512, 0.8136], ["O", 0.5379, 0.9083, 0.5671], ["Si", 0.9198, 0.4473, 0.5875], ["O", 0.2216, 0.6604, 0.814], ["O", 0.4125, 0.7706, 0.7467], ["Si", 0.8821, 0.7917, 0.489], ["O", 0.805, 0.2394, 0.6928], ["O", 0.1681, 0.2037, 0.8844], ["O", 0.4827, 0.2907, 0.956], ["N", 0.305, 0.4501, 0.9357], ["O", 0.6189, 0.6338, 0.9853], ["O", 0.0947, 0.4027, 0.7534], ["O", 0.6541, 0.2471, 0.6368], ["O", 0.0943, 0.2947, 0.6426], ["O", 0.5274, 0.4622, 0.9034], ["O", 0.4028, 0.2399, 0.7479], ["N", 0.3851, 0.8767, 0.4298], ["Si", 0.5436, 0.7151, 0.7379], ["O", 0.1308, 0.9866, 0.8404], ["Si", 0.2792, 0.9547, 0.6549], ["O", 0.1565, 0.8482, 0.5355], ["O", 0.0773, 0.1037, 0.4411], ["O", 0.3912, 0.288, 0.8826], ["O", 0.0393, 0.5086, 0.4675], ["O", 0.8444, 0.4802, 0.8367], ["O", 0.7749, 0.7194, 0.8116], ["O", 0.0776, 0.188, 0.9568], ["Si", 0.4897, 0.1381, 0.7306], ["O", 0.6547, 0.6445, 0.6222], ["O", 0.0433, 0.8079, 0.7999], ["Si", 0.859, 0.3955, 0.939], ["O", 0.6544, 0.1552, 0.0069], ["O", 0.267, 0.4466, 0.6368], ["O", 0.3033, 0.9272, 0.7006], ["Si", 0.6754, 0.9521, 0.9132], ["O", 0.5054, 0.3991, 0.7816], ["O", 0.4492, 0.0136, 0.7502], ["N", 0.6234, 0.5437, 0.8328], ["O", 0.5894, 0.5874, 0.7536], ["O", 0.3588, 0.6735, 0.9234], ["O", 0.4358, 0.3028, 0.6335], ["Si", 0.7199, 0.6444, 0.5788], ["Si", 0.6175, 0.4824, 0.7862], ["O", 0.4221, 0.4219, 0.7013], ["O", 0.8465, 0.8509, 0.752], ["Si", 0.8329, 0.8804, 0.7053], ["O", 0.3215, 0.1075, 0.834], ["O", 0.3456, 0.0893, 0.9137], ["O", 0.81, 0.299, 0.9079], ["O", 0.8215, 0.5318, 0.4929], ["Si", 0.5242, 0.1944, 0.6404], ["Si", 0.2907, 0.5703, 0.9016], ["O", 0.0335, 0.4926, 0.6162], ["N", 0.9837, 0.8923, 0.4745], ["O", 0.2936, 0.9357, 0.9701], ["Si", 0.1677, 0.7591, 0.7834], ["O", 0.0053, 0.4863, 0.5452], ["Si", 0.4394, 0.9812, 0.5928], ["Si", 0.4581, 0.7902, 0.9092], ["Si", 0.27, 0.5216, 0.8148], ["O", 0.7349, 0.3975, 0.7797], ["O", 0.2622, 0.0942, 0.6428], ["O", 0.9729, 0.8307, 0.8713], ["O", 0.0403, 0.2392, 0.5052], ["O", 0.5049, 0.1002, 0.6052], ["N", 0.2452, 0.9097, 0.7788], ["O", 0.8423, 0.3917, 0.6287], ["O", 0.9492, 0.1239, 0.8941], ["Si", 0.0343, 0.965, 0.6537], ["O", 0.9674, 0.3154, 0.805], ["O", 0.3373, 0.8676, 0.8957], ["O", 0.1816, 0.4062, 0.824], ["Si", 0.4292, 0.3701, 0.9205], ["Si", 0.0799, 0.1273, 0.9127], ["O", 0.8845, 0.3727, 0.4204], ["O", 0.066, 0.092, 0.6752], ["O", 0.1302, 0.5058, 0.6901], ["Si", 0.8726, 0.0638, 0.5911], ["Si", 0.015, 0.9064, 0.8335], ["O", 0.9251, 0.0069, 0.8202], ["O", 0.5528, 0.7124, 0.6896], ["O", 0.7238, 0.0733, 0.8921], ["Si", 0.9094, 0.2329, 0.5251], ["O", 0.7726, 0.7684, 0.6827], ["O", 0.4928, 0.8123, 0.9565], ["Si", 0.9615, 0.5478, 0.5063], ["N", 0.7914, 0.2094, 0.8338], ["Si", 0.2138, 0.0503, 0.8076], ["O", 0.7465, 0.7856, 0.5703], ["Si", 0.6666, 0.8926, 0.5883], ["Si", 0.653, 0.7439, 0.6576], ["Si", 0.1659, 0.5199, 0.7367], ["O", 0.8969, 0.3374, 0.9811], ["N", 0.5436, 0.0169, 0.4626], ["O", 0.1898, 0.0522, 0.5068], ["O", 0.9657, 0.973, 0.6112], ["O", 0.1486, 0.595, 0.8959], ["Si", 0.1253, 0.4381, 0.6466], ["O", 0.602, 0.5664, 0.4607], ["Si", 0.4403, 0.9219, 0.4735], ["Si", 0.4032, 0.3859, 0.7484], ["N", 0.4043, 0.4017, 0.4463], ["Si", 0.7638, 0.6011, 0.8409], ["O", 0.3187, 0.011, 0.5687], ["O", 0.7842, 0.858, 0.9127], ["O", 0.6275, 0.1624, 0.7396], ["Si", 0.7581, 0.1355, 0.7217], ["N", 0.3613, 0.5348, 0.8558], ["O", 0.6257, 0.8116, 0.759], ["O", 0.5572, 0.9017, 0.8943], ["Si", 0.2788, 0.966, 0.9229], ["O", 0.8318, 0.5628, 0.5804], ["O", 0.3897, 0.9049, 0.6298], ["N", 0.7499, 0.7504, 0.4736], ["O", 0.2606, 0.2688, 0.6879], ["Si", 0.7423, 0.8358, 0.7848], ["O", 0.6583, 0.987, 0.9589], ["O", 0.7188, 0.9663, 0.8049], ["O", 0.6337, 0.8675, 0.6343], ["Si", 0.1678, 0.1873, 0.6626], ["Si", 0.1047, 0.3201, 0.7935], ["O", 0.6479, 0.614, 0.5371], ["O", 0.8125, 0.6518, 0.8825], ["Si", 0.7001, 0.6094, 0.4919], ["O", 0.1432, 0.6645, 0.7456], ["O", 0.1533, 0.179, 0.7896], ["Si", 0.1338, 0.1594, 0.4815], ["Si", 0.5108, 0.5591, 0.8672], ["O", 0.9699, 0.4709, 0.9217], ["O", 0.1546, 0.8943, 0.6435], ["Si", 0.3568, 0.9052, 0.7445], ["Si", 0.0936, 0.7948, 0.4962], ["O", 0.865, 0.1662, 0.6228], ["Si", 0.2537, 0.9524, 0.5321], ["O", 0.7442, 0.0079, 0.5837]]}, "structure_after_r2scan": {"lattice_angstrom": [[11.361, 0.0, 0.0], [0.0, 11.361, 0.0], [0.0, 0.0, 33.65]], "sites_fractional": [["Ge", 0.006, 0.9892, 0.4258], ["Ge", 0.2983, 0.3008, 0.4272], ["Ge", 0.9911, 0.482, 0.4193], ["Ge", 0.2663, 0.7798, 0.4194], ["Ge", 0.4995, 0.9974, 0.4127], ["Ge", 0.7873, 0.2602, 0.4351], ["Ge", 0.5069, 0.4929, 0.4249], ["Ge", 0.7659, 0.7785, 0.4182], ["Ge", 0.1382, 0.3737, 0.381], ["Ge", 0.3741, 0.1402, 0.3802], ["Ge", 0.1248, 0.8793, 0.3766], ["Ge", 0.3786, 0.6252, 0.3826], ["Ge", 0.6378, 0.3684, 0.3843], ["Ge", 0.8726, 0.1126, 0.385], ["Ge", 0.6272, 0.8729, 0.3745], ["Ge", 0.871, 0.626, 0.3807], ["Ge", 0.001, 0.246, 0.3415], ["Ge", 0.2529, 0.0078, 0.3379], ["Ge", 0.9985, 0.748, 0.3381], ["Ge", 0.254, 0.5025, 0.3386], ["Ge", 0.506, 0.255, 0.3389], ["Ge", 0.7523, 0.0022, 0.3371], ["Ge", 0.4965, 0.7464, 0.3373], ["Ge", 0.7516, 0.497, 0.339], ["Ge", 0.125, 0.125, 0.2954], ["Ge", 0.375, 0.375, 0.2954], ["Ge", 0.125, 0.625, 0.2954], ["Ge", 0.375, 0.875, 0.2954], ["Ge", 0.625, 0.125, 0.2954], ["Ge", 0.875, 0.375, 0.2954], ["Ge", 0.625, 0.625, 0.2954], ["Ge", 0.875, 0.875, 0.2954], ["Ge", 0.0, 0.0, 0.2532], ["Ge", 0.25, 0.25, 0.2532], ["Ge", 0.0, 0.5, 0.2532], ["Ge", 0.25, 0.75, 0.2532], ["Ge", 0.5, 0.0, 0.2532], ["Ge", 0.75, 0.25, 0.2532], ["Ge", 0.5, 0.5, 0.2532], ["Ge", 0.75, 0.75, 0.2532], ["Ge", 0.125, 0.375, 0.211], ["Ge", 0.375, 0.125, 0.211], ["Ge", 0.125, 0.875, 0.211], ["Ge", 0.375, 0.625, 0.211], ["Ge", 0.625, 0.375, 0.211], ["Ge", 0.875, 0.125, 0.211], ["Ge", 0.625, 0.875, 0.211], ["Ge", 0.875, 0.625, 0.211], ["Ge", 0.0, 0.25, 0.1688], ["Ge", 0.25, 0.0, 0.1688], ["Ge", 0.0, 0.75, 0.1688], ["Ge", 0.25, 0.5, 0.1688], ["Ge", 0.5, 0.25, 0.1688], ["Ge", 0.75, 0.0, 0.1688], ["Ge", 0.5, 0.75, 0.1688], ["Ge", 0.75, 0.5, 0.1688], ["Ge", 0.125, 0.125, 0.1266], ["Ge", 0.375, 0.375, 0.1266], ["Ge", 0.125, 0.625, 0.1266], ["Ge", 0.375, 0.875, 0.1266], ["Ge", 0.625, 0.125, 0.1266], ["Ge", 0.875, 0.375, 0.1266], ["Ge", 0.625, 0.625, 0.1266], ["Ge", 0.875, 0.875, 0.1266], ["Ge", 0.9967, 0.9998, 0.0859], ["Ge", 0.2492, 0.2528, 0.0849], ["Ge", 0.0061, 0.4969, 0.0814], ["Ge", 0.2501, 0.7475, 0.0819], ["Ge", 0.4953, 0.0, 0.0843], ["Ge", 0.7505, 0.2524, 0.084], ["Ge", 0.49, 0.5085, 0.084], ["Ge", 0.7503, 0.7494, 0.0852], ["Ge", 0.1373, 0.371, 0.0375], ["Ge", 0.3712, 0.1327, 0.0419], ["Ge", 0.1129, 0.8727, 0.0426], ["Ge", 0.3657, 0.6217, 0.0354], ["Ge", 0.619, 0.3826, 0.046], ["Ge", 0.8711, 0.1173, 0.0436], ["Ge", 0.6197, 0.8705, 0.0452], ["Ge", 0.8699, 0.6198, 0.0414], ["Ge", 0.0111, 0.2277, 0.0036], ["Ge", 0.2247, 0.0168, 0.0051], ["Ge", 0.9536, 0.7829, 0.0027], ["Ge", 0.2497, 0.4919, 0.9869], ["Ge", 0.5218, 0.2394, 0.0046], ["Ge", 0.7278, 0.0057, 0.0041], ["Ge", 0.5182, 0.7345, 0.001], ["Ge", 0.7186, 0.5194, 0.0023], ["O", 0.837, 0.1261, 0.7604], ["O", 0.8778, 0.335, 0.5581], ["N", 0.9685, 0.7075, 0.5004], ["O", 0.9004, 0.1102, 0.546], ["Si", 0.8097, 0.0775, 0.8047], ["Si", 0.8779, 0.761, 0.9006], ["O", 0.1411, 0.9792, 0.9172], ["N", 0.2985, 0.4887, 0.7642], ["Si", 0.8231, 0.1726, 0.8831], ["O", 0.2419, 0.2511, 0.4725], ["O", 0.8052, 0.2423, 0.4868], ["O", 0.1177, 0.5761, 0.9749], ["O", 0.9652, 0.7015, 0.9363], ["O", 0.7622, 0.4692, 0.9555], ["O", 0.7549, 0.005, 0.6997], ["Si", 0.342, 0.3635, 0.6651], ["O", 0.536, 0.6881, 0.8818], ["O", 0.4863, 0.1317, 0.6823], ["Si", 0.3079, 0.1689, 0.8792], ["O", 0.3524, 0.8924, 0.5107], ["O", 0.8682, 0.902, 0.9922], ["O", 0.1836, 0.7579, 0.464], ["Si", 0.7866, 0.2704, 0.6446], ["Si", 0.0518, 0.5823, 0.9318], ["O", 0.9529, 0.8927, 0.6837], ["Si", 0.8319, 0.3497, 0.8133], ["O", 0.5277, 0.9104, 0.5669], ["Si", 0.9136, 0.4541, 0.5876], ["O", 0.2194, 0.6587, 0.8152], ["O", 0.4078, 0.7692, 0.7483], ["Si", 0.8739, 0.7979, 0.4757], ["O", 0.7978, 0.239, 0.6925], ["O", 0.1699, 0.1983, 0.8918], ["O", 0.488, 0.2865, 0.9561], ["N", 0.3072, 0.4474, 0.9374], ["O", 0.6211, 0.6269, 0.9857], ["O", 0.0944, 0.4014, 0.7539], ["O", 0.6467, 0.2501, 0.6365], ["O", 0.0908, 0.2956, 0.6421], ["O", 0.5281, 0.4577, 0.9036], ["O", 0.3991, 0.2382, 0.7483], ["N", 0.3885, 0.8768, 0.4316], ["Si", 0.538, 0.7134, 0.7381], ["O", 0.1265, 0.9849, 0.8411], ["Si", 0.2724, 0.9535, 0.6556], ["O", 0.1432, 0.8528, 0.5349], ["O", 0.0918, 0.1142, 0.4392], ["O", 0.3893, 0.2833, 0.8843], ["O", 0.0331, 0.5023, 0.4686], ["O", 0.8445, 0.4797, 0.8359], ["O", 0.7742, 0.7185, 0.8113], ["O", 0.0998, 0.1371, 0.968], ["Si", 0.4862, 0.1368, 0.7306], ["O", 0.6409, 0.6441, 0.6227], ["O", 0.0404, 0.8039, 0.8012], ["Si", 0.8641, 0.3858, 0.9381], ["O", 0.6407, 0.1456, 0.0133], ["O", 0.2618, 0.4488, 0.6376], ["O", 0.2947, 0.9222, 0.7013], ["Si", 0.6811, 0.9493, 0.9135], ["O", 0.503, 0.397, 0.7817], ["O", 0.4437, 0.0123, 0.7498], ["N", 0.623, 0.5402, 0.8324], ["O", 0.5857, 0.5852, 0.7534], ["O", 0.3655, 0.6681, 0.9254], ["O", 0.4277, 0.3021, 0.6338], ["Si", 0.708, 0.6441, 0.5796], ["Si", 0.6158, 0.4796, 0.7855], ["O", 0.4174, 0.4205, 0.7017], ["O", 0.843, 0.8487, 0.7505], ["Si", 0.8258, 0.8798, 0.7038], ["O", 0.3153, 0.1047, 0.8359], ["O", 0.3493, 0.08, 0.9143], ["O", 0.8064, 0.2992, 0.9055], ["O", 0.8136, 0.5329, 0.4925], ["Si", 0.518, 0.195, 0.6402], ["Si", 0.294, 0.568, 0.9027], ["O", 0.028, 0.4943, 0.6167], ["N", 0.9808, 0.907, 0.4725], ["O", 0.2945, 0.9294, 0.9699], ["Si", 0.1656, 0.7573, 0.7843], ["O", 0.9962, 0.5049, 0.5459], ["Si", 0.43, 0.9818, 0.5932], ["Si", 0.4658, 0.7845, 0.9099], ["Si", 0.2683, 0.5203, 0.8152], ["O", 0.7335, 0.3945, 0.7795], ["O", 0.2587, 0.0943, 0.6448], ["O", 0.9665, 0.8321, 0.8723], ["O", 0.0301, 0.2426, 0.5031], ["O", 0.4964, 0.1006, 0.6054], ["N", 0.2419, 0.908, 0.7799], ["O", 0.8374, 0.3919, 0.6285], ["O", 0.9524, 0.1269, 0.902], ["Si", 0.0273, 0.9668, 0.6521], ["O", 0.9677, 0.3156, 0.8055], ["O", 0.3442, 0.8581, 0.8953], ["O", 0.181, 0.4042, 0.8248], ["Si", 0.4303, 0.3668, 0.9214], ["Si", 0.0852, 0.1115, 0.9173], ["O", 0.8841, 0.3695, 0.4182], ["O", 0.0589, 0.0929, 0.6745], ["O", 0.1251, 0.5053, 0.6908], ["Si", 0.8641, 0.0655, 0.59], ["Si", 0.0114, 0.9041, 0.8339], ["O", 0.9221, 0.0059, 0.8214], ["O", 0.5438, 0.7137, 0.6901], ["O", 0.7367, 0.0616, 0.8894], ["Si", 0.9013, 0.2385, 0.5245], ["O", 0.7628, 0.7685, 0.6821], ["O", 0.5007, 0.8106, 0.9572], ["Si", 0.9528, 0.5562, 0.5052], ["N", 0.7948, 0.2065, 0.8339], ["Si", 0.2098, 0.0474, 0.8081], ["O", 0.7325, 0.7841, 0.5708], ["Si", 0.6567, 0.8931, 0.5881], ["Si", 0.6422, 0.7451, 0.6573], ["Si", 0.1638, 0.5193, 0.7371], ["O", 0.9122, 0.3055, 0.9742], ["N", 0.5386, 0.0244, 0.4652], ["O", 0.181, 0.06, 0.5085], ["O", 0.9615, 0.9773, 0.6092], ["O", 0.1521, 0.5947, 0.898], ["Si", 0.1201, 0.4392, 0.6469], ["O", 0.5937, 0.5595, 0.4625], ["Si", 0.436, 0.9279, 0.4758], ["Si", 0.3999, 0.384, 0.7486], ["N", 0.4026, 0.3993, 0.4462], ["Si", 0.763, 0.5998, 0.84], ["O", 0.3067, 0.011, 0.5704], ["O", 0.7831, 0.8485, 0.9182], ["O", 0.6237, 0.1604, 0.7407], ["Si", 0.753, 0.1344, 0.7214], ["N", 0.3613, 0.5329, 0.8566], ["O", 0.6217, 0.8084, 0.7593], ["O", 0.5629, 0.8976, 0.8952], ["Si", 0.2838, 0.9555, 0.922], ["O", 0.822, 0.5666, 0.5831], ["O", 0.3832, 0.9049, 0.6305], ["N", 0.7321, 0.7483, 0.4749], ["O", 0.2532, 0.2702, 0.6888], ["Si", 0.7401, 0.8336, 0.7836], ["O", 0.6645, 0.003, 0.9574], ["O", 0.7175, 0.9638, 0.8041], ["O", 0.6232, 0.8692, 0.6342], ["Si", 0.162, 0.1877, 0.6628], ["Si", 0.1046, 0.3188, 0.7937], ["O", 0.6382, 0.6072, 0.5384], ["O", 0.8105, 0.649, 0.8822], ["Si", 0.691, 0.6086, 0.4934], ["O", 0.1405, 0.6629, 0.7469], ["O", 0.1514, 0.177, 0.7905], ["Si", 0.1322, 0.1679, 0.4822], ["Si", 0.5122, 0.5544, 0.8671], ["O", 0.9723, 0.4676, 0.9226], ["O", 0.148, 0.8957, 0.643], ["Si", 0.3518, 0.9034, 0.7447], ["Si", 0.0825, 0.8042, 0.4944], ["O", 0.856, 0.1663, 0.6223], ["Si", 0.2414, 0.9564, 0.5331], ["O", 0.7367, 0.0069, 0.5836]]}, "definitions": "The barrier for holes is the channel's valence edge less the insulator's, and that for electrons is the insulator's conduction edge less the channel's. By our own rule, the glass's valence edge passes over one filled level for every 20 anions, which in oxides usually puts it 0.2 to 0.7 eV under the highest, and with nitrogen can put it further. Its conduction edge passes over up to as many empty levels that are spread over fewer than ten atoms.", "notes_on_the_results": {"why_null": "Most of this design's stacks have no gap, so charge can cross their interfaces and pin the line-up. The mean barriers are left null, as are those of each stack with no gap."}, "run_times": ["r²SCAN and HSE06 on the channel's crystal in our DFT code (8 atoms): 44 s on 16 vCPUs (Intel Xeon).", "melt, quench and vibrations of the glass with PET-MAD, 6 runs (119 atoms): 1,652 to 2,579 s each on 4 vCPUs (AMD EPYC).", "r²SCAN relaxation of the glass in our DFT code, 6 runs (119 atoms): 101 to 241 s each on 16 vCPUs (AMD EPYC, Intel Xeon).", "levels of the glass in our DFT code, once with HSE06 and twice with dielectric-dependent PBE0, 6 runs (119 atoms): 208 to 285 s each on 16 vCPUs (AMD EPYC).", "melt and quench of the insulator on the channel with PET-MAD, 10 runs (248 atoms): 564 to 1,825 s each on 16 vCPUs (AMD EPYC, Intel Xeon).", "r²SCAN relaxation of the stack in our DFT code, 10 runs (248 atoms): 279 to 970 s each on 16 vCPUs (AMD EPYC, Intel Xeon)."]}